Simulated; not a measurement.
{"formula": "CaAl12O19", "space_group": "P6_3mc", "property": "orbital make-up of the electronic states", "method": {"name": "r²SCAN, with Löwdin's projections of the states", "program": "our DFT code", "known_error": "In our tests on 61 crystals, our DFT code and VASP agreed within 0.05 eV on a centre and 1 point on a share nine times in ten, but another choice of orbitals often changes a share by 10 to 60% of itself, and typically moves a centre by 0.1 eV, or by 0.3 for an early metal's d and 0.7 for a metal's p."}, "notes": ["Our DFT code projects the states on free atoms' orbitals, made orthogonal by Löwdin's method, and our own script averages over energy, so counts and shares are approximate.", "A shell's centre is the mean energy of the middle 80% of its filled states, over all its element's atoms, and its marks are the means around their 10% and 90% points. Its count includes its share of the bonds, so a formally empty shell has one too.", "What a shell has below the lowest energy that is counted, as in the 2s bands of N, O and F, is left out, so its count can be short.", "Energies are from the valence-band top, and states are counted down to −12 eV. A shell may have gaps between its marks, so its centre is a mean and needn't be a level. Weight in a distant band can pull a mark far out, and the centre too.", "The shares of the highest filled and the lowest empty state are means over any states that are degenerate with them. Those within 0.3 eV can differ, since a flatter band nearby can outweigh that state.", "The empty d shell of Ca is projected on for the shares, and not for the counts.", "The d shell of Ca is wide enough to take in part of the neighbours' states, so its weight in the filled states can be too high.", "The remaining notes are on the crystal's structure and ground state.", "The gap in r²SCAN is typically 20 to 30% too narrow, by our tests."], "caution": "Some of these results are doubtful; see the notes after them.", "structure": {"cell": {"a": 5.557, "c": 21.905}, "sites": [["Ca", "2b", "1/3", "2/3", 0.0007], ["Al", "2a", 0, 0, 0.0143], ["Al", "2a", 0, 0, 0.2553], ["Al", "2b", "1/3", "2/3", 0.2832], ["Al", "2b", "1/3", "2/3", 0.4466], ["Al", "2b", "1/3", "2/3", 0.5644], ["Al", "2b", "1/3", "2/3", 0.7271], ["Al", "6c", 0.1677, 0.8323, 0.8645], ["Al", "6c", 0.1693, 0.8307, 0.1463], ["O", "2a", 0, 0, 0.1048], ["O", "2a", 0, 0, 0.4027], ["O", "2b", "1/3", "2/3", 0.2005], ["O", "2b", "1/3", "2/3", 0.8097], ["O", "6c", 0.1547, 0.8453, 0.7026], ["O", "6c", 0.1556, 0.8444, 0.3067], ["O", "6c", 0.1811, 0.8189, 0.5059], ["O", "6c", 0.4965, 0.5035, 0.9047], ["O", "6c", 0.497, 0.503, 0.1064]], "relaxed_in": "r²SCAN", "starting_structure": "a calculated one from the Alexandria database"}, "values": {"filled_shells": {"Al 3p": {"electrons_per_atom": 0.7, "centre_eV": -4.42, "lower_mark_eV": -6.6, "upper_mark_eV": -2.2}, "O 2p": {"electrons_per_atom": 5.2, "centre_eV": -3.22, "lower_mark_eV": -6.2, "upper_mark_eV": -0.9}}, "shares_within_0.3_eV_of_the_valence_band_top_percent": {"O 2p": 97, "Ca 3d": 1, "the rest": 2}, "shares_within_0.3_eV_of_the_conduction_band_bottom_percent": {"Al 3p": 9, "O 2p": 6, "the rest": 86}, "shares_of_the_highest_filled_state_percent": {"O 2p": 99, "the rest": 1}, "shares_of_the_lowest_empty_state_percent": {"Al 3p": 4, "O 2p": 3, "the rest": 93}}, "ground_state": {"method": "r²SCAN", "program": "our DFT code", "energy_above_hull_meV_per_atom": 2, "magnetic_order": "none"}, "notes_on_the_results": {"notes": ["The rest of the states lies in shells that aren't named, such as most elements' outer s, or in no orbital, as between the atoms. At the conduction-band bottom it is so large that the named shells are a poor description. Most metals' empty p shells aren't projected on, so their neighbours' counts and shares take in part of that weight."]}, "run_times": {"this_property": ["Our DFT code, r²SCAN single point with density of states, 2 runs (64 atoms, 75 k-points, 432-point k-mesh for the density of states): 1.8 min each on 16 vCPUs (AMD EPYC).", "Of these, the runs added for the analysis of the shells (methods run: r²SCAN) used 29 vCPU-minutes.", "Of these, the runs added for the analysis of the band edges (methods run: r²SCAN) used 29 vCPU-minutes.", "A calculation may also rest on runs that weren't added for it."]}}